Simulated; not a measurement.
{"formula": "Na2WF7", "space_group": "C2/c", "property": "electric field gradients and quadrupole couplings", "method": {"name": "r²SCAN+U (U = 3 eV on W)", "program": "dft", "known_error": "In our tests on 74 crystals, none a known magnet or with a U, 83 quadrupole couplings lay typically 10% from the measured ones, but small ones can be far off, and in four salts with nearly degenerate d orbitals Fe's Mössbauer splittings were mostly 1.6 to 3 times too large."}, "notes": ["The gradients are for atoms at rest. Vzz is the tensor's principal value of largest size. A coupling is the size of eQVzz/h, for the isotope's tabulated quadrupole moment Q (Stone, IAEA, INDC(NDS)-0833, 2021). A site's number counts its element's sites in the structure's order.", "Spin–orbit coupling is left out, which can move the gradients at and beside W. In our tests it moved some heavy elements' by next to nothing, and Bi's in Bi₂Se₃ by over half.", "We haven't compared a gradient at W with measurement, so the known error doesn't cover it.", "The gradients are those of the magnetic state, whose order, uneven filling of the orbitals or slight distortion can give a site a gradient or an asymmetry that the structure's symmetry forbids. Where it makes a site's atoms differ, the largest is given. An NQR line leaves out the hyperfine field of that order, which would split it.", "The remaining notes are on the crystal's structure and ground state.", "The gap in r²SCAN+U may be too narrow, but a U on Mo or W can also open a gap in a crystal that is really a metal.", "The magnetic orders were compared without spin–orbit coupling, which is strong on W, and can change which is lowest.", "r²SCAN+U can choose the wrong magnetic order, or give one to a crystal that really has none.", "A U can give moments to a compound with one d electron that really has none, as it does the metal SrVO₃, and VO₂, whose ions really pair."], "caution": "The crystal's structure or ground state is in some doubt; see the notes after the results.", "structure": {"cell": {"a": 12.35, "b": 6.201, "c": 8.547, "beta": 126.81}, "sites": [["Na", "8f", 0.1891, 0.0871, 0.2891], ["W", "4e", 0, 0.629, 0.25], ["F", "4e", 0, 0.9482, 0.25], ["F", "8f", 0.0857, 0.3249, 0.0252], ["F", "8f", 0.1228, 0.3798, 0.3804], ["F", "8f", 0.1634, 0.2963, 0.7768]], "relaxed_in": "r²SCAN+U (U = 3 eV on W)", "starting_structure": "a calculated one from the Alexandria database"}, "values": {"sites": {"Na": {"Vzz_1e21_V_per_m2": 0.61, "asymmetry": 0.61, "Vzz_axis": "at 45° to its shortest bond (to F)", "isotope": "23Na", "quadrupole_coupling_size_MHz": 1.53, "highest_NQR_line_MHz": 0.809}, "W": {"Vzz_1e21_V_per_m2": 31.0, "asymmetry": 0.02}, "F1": {"Vzz_1e21_V_per_m2": 11.1, "asymmetry": 0.28}, "F2": {"Vzz_1e21_V_per_m2": 9.7, "asymmetry": 0.54}, "F3": {"Vzz_1e21_V_per_m2": 12.9, "asymmetry": 0.18}, "F4": {"Vzz_1e21_V_per_m2": 10.1, "asymmetry": 0.46}}}, "ground_state": {"method": "r²SCAN+U", "program": "dft", "energy_above_hull_meV_per_atom": 27, "magnetic_order": "antiferromagnetic", "kind_of_order_is_decided_in_this_method": false}, "notes_on_the_results": {"notes": ["The remaining notes are on the crystal's structure and ground state.", "The magnetic order is undecided, since the lowest states are too close to rank with confidence.", "The gap depends on the order: in r²SCAN+U and on the same k-points, another state, with a net moment of 1.0 μB per formula unit, has a gap that is 0.18 eV narrower.", "The electrons with a U may settle in several states, and this is the lowest that a search found in this cell."]}, "run_times": {"this_property": ["r²SCAN+U single point with electric field gradients (20 atoms, 144 k-points, spin-polarised): 42 s on 16 vCPUs (Intel Xeon)."]}}